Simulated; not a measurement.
{"formula": "MoCrRuPt", "space_group": "Pmmm", "property": "plasma frequency and Fermi velocity", "method": {"name": "r²SCAN", "program": "The DFT code and BoltzTraP2 26.3.1", "known_error": "In our tests on 28 metals, its plasma frequencies missed the measured ones by 13% in the median and were mostly too high, most of all in the magnets Fe and FeSn, at 1.7 and 2.6 times the measured."}, "notes": ["BoltzTraP2 interpolated the bands from 1377 irreducible k-points. The sums over the Fermi surface are at 300 K, without spin–orbit coupling. The plasma frequency is Drude's, unscreened. All electrons are taken to have one mean free path λ, which isn't calculated. Correlations that make electrons heavier are left out.", "These are the figures of the magnetic order that is given, and can change much with that order.", "The remaining notes are on the crystal's structure and ground state.", "r²SCAN puts the magnetic metals Cr, Fe and Co too low in energy beside many of their compounds, so one that has been made can seem unstable, most of all where that element is among its competing phases.", "r²SCAN can give a metal moments that are too large, or that the real one lacks, and can choose the wrong order."], "values": {"plasma_frequency_eV": 5.86, "rms_fermi_velocity_1e5_m_per_s": 5.11, "resistivity_times_mean_free_path_1e-16_ohm_m2": 8.17, "lowest_plasma_frequency_eV": 5.49, "highest_plasma_frequency_eV": 6.27, "resistivity_times_mean_free_path_along_best_axis_1e-16_ohm_m2": 7.6, "resistivity_times_mean_free_path_along_worst_axis_1e-16_ohm_m2": 9.43, "spin_polarisation_of_current_percent": -22}, "structure": {"cell": {"a": 3.766, "b": 3.81, "c": 3.975}, "sites": [["Mo", "1a", 0, 0, 0], ["Cr", "1d", 0.5, 0, 0.5], ["Ru", "1f", 0.5, 0.5, 0], ["Pt", "1g", 0, 0.5, 0.5]], "relaxed_in": "r²SCAN", "starting_structure": "a calculated one from the Alexandria database"}, "ground_state": {"method": "r²SCAN", "program": "dft", "energy_above_hull_meV_per_atom": 130, "magnetic_order": "ferrimagnetic"}, "notes_on_the_results": {"notes": ["The plasma frequency is 6.27 eV along b, 5.80 along c and 5.49 along a, with a root mean square of 5.86.", "The resistivity times λ is 7.60 × 10⁻¹⁶ Ω m² along b, 7.72 along c and 9.43 along a, with a harmonic mean of 8.17.", "The mean plasma frequency is 3.67 eV for the majority spin and 4.57 eV for the minority spin, which add in squares. In these sums the two spins have 0.20 and 0.52 states per eV and atom, with root-mean-square velocities of 6.03 and 4.70 × 10⁵ m/s. With one relaxation time, the current's spin polarisation is 22%, in favour of the minority spin."]}, "run_times": {"this_property": ["r²SCAN single point with band energies, 6 runs (4 atoms, 4,050 k-points, spin-polarised): from 12 s (bands at 221 k-points) to 38 s (bands at 320 k-points) on 16 vCPUs, summing to 2.1 min.", "BoltzTraP2, band interpolation and Boltzmann transport, 3 runs (4 atoms, 12 bands): from 18 s (221 irreducible k-points) to 26 s (1,377 irreducible k-points) on 4 vCPUs (AMD EPYC), summing to 64 s.", "Together these used 38 vCPU-minutes."]}}